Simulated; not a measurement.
{"formula": "Rb2TiCl5F", "space_group": "I4mm", "property": "electric field gradients and quadrupole couplings", "method": {"name": "r²SCAN+rVV10", "program": "dft", "known_error": "In our tests on 74 crystals, 83 quadrupole couplings of various elements lay typically 10% from the measured ones, and within 25% four times in five, though small ones can be far off."}, "notes": ["The gradients are for atoms at rest. Vzz is the tensor's principal value of largest size. A coupling is the size of eQVzz/h, for the isotope's tabulated quadrupole moment Q (Stone, IAEA, INDC(NDS)-0833, 2021). A site's number counts its element's sites in the structure's order.", "The remaining notes are on the crystal's structure and ground state.", "The gap of a halide in r²SCAN+rVV10 is typically 25 to 35% too narrow, by our tests."], "values": {"sites": {"Rb": {"Vzz_1e21_V_per_m2": 1.85, "asymmetry": 0.14, "isotope": "87Rb", "quadrupole_coupling_size_MHz": 5.99, "highest_NQR_line_MHz": 3.0}, "Ti": {"Vzz_1e21_V_per_m2": -4.67, "asymmetry": 0.0, "isotope": "49Ti", "quadrupole_coupling_size_MHz": 27.9, "highest_NQR_line_MHz": 5.98}, "Cl1": {"Vzz_1e21_V_per_m2": 6.08, "asymmetry": 0.0, "Vzz_axis": "along c (towards a neighbouring Ti)", "isotope": "35Cl", "quadrupole_coupling_size_MHz": 12.0, "highest_NQR_line_MHz": 6.0}, "Cl2": {"Vzz_1e21_V_per_m2": 7.54, "asymmetry": 0.11, "Vzz_axis": "at right angles to c (towards a neighbouring Ti)", "isotope": "35Cl", "quadrupole_coupling_size_MHz": 14.9, "highest_NQR_line_MHz": 7.46}, "F": {"Vzz_1e21_V_per_m2": 3.38, "asymmetry": 0.0}}}, "structure": {"cell": {"a": 6.95, "c": 9.604}, "sites": [["Rb", "4b", 0, 0.5, 0], ["Ti", "2a", 0, 0, 0.2464], ["Cl", "2a", 0, 0, 0.4921], ["Cl", "8c", 0.2399, 0.2399, 0.2495], ["F", "2a", 0, 0, 0.0571]], "relaxed_in": "r²SCAN+rVV10", "starting_structure": "a calculated one from the Alexandria database"}, "ground_state": {"method": "r²SCAN+rVV10", "program": "dft", "energy_above_hull_meV_per_atom": 17, "magnetic_order": "none"}, "notes_on_the_results": {"notes": ["By Löwdin's projections, Cl1's p orbital along the axis of Vzz holds 1.76 electrons, and the two across it 1.89 each on average; Cl2's p orbital along the axis of Vzz holds 1.74 electrons, and the two across it 1.89 each on average. These counts move charge from anions to cations, so they compare only between sites with like neighbours, and to about 0.03 electron. In our tests an imbalance of under 0.2 electron followed the gradient poorly."]}, "run_times": {"this_property": ["r²SCAN+rVV10 single point with electric field gradients (9 atoms, 192 k-points): 11 s on 4 vCPUs (AMD EPYC).", "r²SCAN+rVV10 single point (9 atoms, 192 k-points): 13 s on 4 vCPUs (AMD EPYC).", "Together these used 96 vCPU-seconds."]}}